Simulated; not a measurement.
{"formula": "Ca8Ga2Sn", "space_group": "C2/m", "property": "electric field gradients and quadrupole couplings", "method": {"name": "r²SCAN", "program": "dft", "known_error": "These runs use the DFT code's usual PAW data, as the ground state did."}, "notes": ["The gradients are for atoms at rest. Vzz is the tensor's principal value of largest size. A coupling is the size of eQVzz/h, for the isotope's tabulated quadrupole moment Q (Stone, IAEA, INDC(NDS)-0833, 2021). A site's number counts its element's sites in the structure's order.", "Spin–orbit coupling is left out, which can move the gradients at and beside Sn. In our tests it moved some heavy elements' by next to nothing, and Bi's in Bi₂Se₃ by over half.", "The gradients are those of the magnetic state, whose order, uneven filling of the orbitals or slight distortion can give a site a gradient or an asymmetry that the structure's symmetry forbids. Where it makes a site's atoms differ, the largest is given. An NQR line leaves out the hyperfine field of that order, which would split it."], "caution": "Some of these results are doubtful; see the notes after them.", "structure": {"cell": {"a": 18.641, "b": 5.278, "c": 7.552, "beta": 111}, "sites": [["Ca", "4i", 0.0983, 0, 0.4562], ["Ca", "4i", 0.1721, 0, 0.9591], ["Ca", "4i", 0.3, 0, 0.6926], ["Ca", "4i", 0.4702, 0, 0.2192], ["Ga", "4i", 0.3204, 0, 0.3091], ["Sn", "2a", 0, 0, 0]], "relaxed_in": "r²SCAN", "starting_structure": "a calculated one from the Alexandria database"}, "values": {"sites": {"Ca1": {"Vzz_1e21_V_per_m2": 2.17, "asymmetry": 0.11, "isotope": "43Ca", "quadrupole_coupling_size_MHz": 2.14, "highest_NQR_line_MHz": 0.458}, "Ca2": {"Vzz_1e21_V_per_m2": -0.46, "asymmetry": 0.69, "isotope": "43Ca", "quadrupole_coupling_size_MHz": 0.455, "highest_NQR_line_MHz": 0.093}, "Ca3": {"Vzz_1e21_V_per_m2": -1.28, "asymmetry": 0.78, "isotope": "43Ca", "quadrupole_coupling_size_MHz": 1.26, "highest_NQR_line_MHz": 0.252}, "Ca4": {"Vzz_1e21_V_per_m2": 1.81, "asymmetry": 0.75, "isotope": "43Ca", "quadrupole_coupling_size_MHz": 1.79, "highest_NQR_line_MHz": 0.36}, "Ga": {"Vzz_1e21_V_per_m2": -4.06, "asymmetry": 0.7, "Vzz_axis": "along b", "isotope": "69Ga", "quadrupole_coupling_size_MHz": 16.8, "highest_NQR_line_MHz": 9.06}, "Sn": {"Vzz_1e21_V_per_m2": 8.24, "asymmetry": 0.43}}}, "ground_state": {"method": "r²SCAN", "program": "dft", "energy_above_hull_meV_per_atom": 30, "magnetic_order": "ferromagnetic", "kind_of_order_is_decided_in_this_method": false}, "notes_on_the_results": {"notes": ["At Ca1, Ca2, Ca3, Ca4 and Sn, a coarser mesh of k-points may change the gradient by up to a quarter, or by 0.04 × 10²¹ V/m² where it is small.", "The remaining notes are on the crystal's structure and ground state.", "The magnetic order is undecided, since a rougher run with opposed spins, which are slight within the atomic spheres, ended near or below parallel spins and wasn't followed up. DFT often gives a metal weak moments that the real one lacks, so this one's may not be real."]}, "run_times": {"this_property": ["r²SCAN single point with electric field gradients (11 atoms, 576 k-points, spin-polarised): 2.2 min on 16 vCPUs (Intel Xeon).", "r²SCAN single point with electric field gradients on a coarser k-mesh as a check (11 atoms, 315 k-points, spin-polarised): 1.7 min on 16 vCPUs (Intel Xeon).", "Together these used 62 vCPU-minutes."]}}